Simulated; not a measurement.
{"formula": "Na2NpCl5", "space_group": "Cmcm", "property": "refractive index and optical absorption", "method": {"name": "r²SCAN+rVV10 by independent particles, moved to HSE06's gap, without excitons, local fields, phonons or spin–orbit coupling", "program": "dft", "known_error": "We have no test on magnets, and in our tests on 54 other crystals with direct gaps over 1.2 eV, it missed the refractive index measured below the gap by 3% on average."}, "notes": ["Spin–orbit coupling, which is left out, splits a partly filled f shell, and may change the gap and this spectrum markedly.", "The onsets share the error of HSE06's gap. We have no test on such magnets, and in our tests on four magnetic dioxides of actinides HSE06 missed the measured gap by 0.3 eV on average.", "The remaining notes are on the crystal's structure and ground state.", "A partly filled 5f shell has several states in r²SCAN, and a calculation can end in one that is up to 0.1 eV per atom above the lowest, with another gap and another ranking of the magnetic orders.", "The ground state's moments on neptunium are the spins alone, without the orbital moments that spin–orbit coupling brings. The real moments on neptunium, and their order, may be quite different, or they may vanish.", "r²SCAN puts the filled 5f levels of neptunium too high and the empty ones too low, so the real gap may be much wider than r²SCAN's, as it was by 1.5 to 2 eV in our tests of three dioxides.", "r²SCAN+rVV10 can choose the wrong magnetic order, or give one to a crystal that really has none."], "caution": "Some of these results are doubtful; see the notes after them.", "values": {"refractive_index_at_long_wavelengths": 1.6, "electronic_permittivity": 2.56, "refractive_index_at_589_nm": 1.62, "refractive_index_at_589_nm_by_polarisation": {"along a": 1.61, "along b": 1.61, "along c": 1.65}, "birefringence_at_long_wavelengths": 0.038, "birefringence_at_589_nm": 0.04, "abbe_number": 39, "onset_of_direct_absorption_at_1_per_μm_eV": 3.84, "onset_above_band_gap_eV": 0.07, "onset_of_direct_absorption_at_10_per_μm_eV": 5.23, "direct_absorption_at_589_nm_per_μm": 0, "efficiency_of_an_ideal_solar_cell_0.5_μm_thick_by_direct_absorption_percent": 0.2}, "structure": {"cell": {"a": 5.385, "b": 13.178, "c": 13.746}, "sites": [["Na", "8f", 0, 0.147, 0.0518], ["Np", "4c", 0, 0.8027, 0.25], ["Cl", "4c", 0, 0.2461, 0.25], ["Cl", "8f", 0, 0.0458, 0.621], ["Cl", "8f", 0, 0.3139, 0.581]], "relaxed_in": "r²SCAN+rVV10", "starting_structure": "a calculated one from the Alexandria database"}, "ground_state": {"method": "r²SCAN+rVV10", "program": "dft", "energy_above_hull_meV_per_atom": 108, "magnetic_order": "ferromagnetic", "kind_of_order_is_decided_in_this_method": false}, "notes_on_the_results": {"notes": ["Every transition is moved up by 1.95 eV, which makes the least direct gap 3.78 eV, as in HSE06. That is also its band gap, to within 0.02 eV.", "The transition across r²SCAN+rVV10's least direct gap, at Γ, is forbidden or nearly so: its Kane energy 2|p|²/m is under 0.01 eV. No transition at that point up to 3.0 eV higher has a mean Kane energy of 1 eV.", "Some polarisation reaches 1 per μm at 3.83 eV, but from 4.29 to 4.98 eV none does, and only at 5.16 eV do they all. By axis, it is first reached at 3.83 eV along a, 5.11 eV along b and 3.99 eV along c. In between, the strongest absorption falls back to 0.00 per μm, at 4.62 eV.", "Up to 11 eV, the mean ε₂, smoothed by 0.1 eV, has peaks of 1.4 at 5.5 eV and 2.6 at 9.2 eV.", "The shift exceeds the gap that it corrects, so the strength of the absorption near the edge is uncertain. Where that absorption is strong, the index is uncertain too, even at long wavelengths. In a magnet one shift for all transitions is crude, and those within an ion's own shell, which colour many such crystals, are missing. With Np, spin–orbit coupling could lower the edge by anything from almost nothing to about 1.2 eV, and no value from this spectrum is corrected for that. If p, d or f levels of Np form a band edge, spin–orbit coupling mixes them, which can brighten a weak or forbidden transition, though not one that parity forbids, and can shrink the spread between polarisations. r²SCAN+rVV10 misplaces the f levels of Np, so the transitions from or to them are unreliable.", "A weaker band lies below the main absorption, and the onset at 1 per μm may be either's.", "The remaining notes are on the crystal's structure and ground state.", "The magnetic order is undecided, since the lowest states are too close to rank with confidence."]}, "run_times": {"this_property": ["HSE06 single point with band energies, 2 runs (16 atoms, 24 k-points, bands at 4 k-points, spin-polarised): 4.5 to 4.6 min each on 32 vCPUs (Intel Xeon).", "PBEsol+U single point, 3 runs (16 atoms, 12 k-points, spin-polarised): 32 s to 3.1 min each on 4 vCPUs (Intel Xeon), summing to 4.4 min.", "PBEsol+U search for the lowest filling of the orbitals (16 atoms, 12 k-points, spin-polarised, light settings): 4.2 min on 4 vCPUs (Intel Xeon).", "r²SCAN+rVV10 single point with independent-particle optics, 2 runs (16 atoms, 80 k-points, spin-polarised): 85 s (1 k-point for the optics, 55 empty bands) and 8.1 min (110 empty bands, k·p interpolation between the k-points) on 16 vCPUs (Intel Xeon).", "Together these used 7.9 vCPU-hours."]}}